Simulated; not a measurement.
{"material": "amorphous SiO₂/largely crystalline HfO₂ with an oxide layer of 50% Ac and 50% Zr", "family": "dipole layers between amorphous silica and largely crystalline hafnia", "design": {"dopant": "Zr", "codopant": "Ac", "share": 50}, "added_cations_1e14_per_cm2": {"Ac": 3.63, "Zr": 3.63}, "method": "Learned potentials made this structure. NEP89 quenched the two films, and PET-MAD relaxed them, and then, with every mass set to 25 u, melted the middle of the stack at 5000 K, held it at 3200 K for 4.5 ps, cooled it to 1400 K in 9 ps and then to 100 K, and relaxed it. r²SCAN at 500 eV (PAW, Γ point, dipole correction) then relaxed it for up to 12 steps, towards 0.12 eV/Å. Atoms tagged 0 stayed where the potentials put them, and those tagged 2 moved as one body. The undoped stacks' and crystalline oxides' values were calculated beforehand in the DFT code, with the same PAW files. A threshold shift is the vacuum step of a blank, which is the same stack with a layer of HfO₂, less this stack's.", "check_against_measurements": "This method missed its check: for six elements, differences between mean shifts were 0.32 V off, where 0.25 was allowed and predicting no change gives 0.44. That supports a large change's direction, and not its size. The other quantities are unchecked. No measured shift was compared for Ac. No measured shift was compared for Zr.", "limits": "There is no silicon channel, gate metal or fixed charge, and the layer was put at the interface by hand. The potentials have no explicit long-range electrostatics. PET-MAD's energies favour large dipoles more than r²SCAN's do, so it probably exaggerates differences between layers. The slab's free faces can set its gap. The melt's height is fixed by an assumed volume for each oxide, which the added thickness mostly repeats.", "note": "This is one small glass. Its step scatters from glass to glass by 0.6 to 1.2 V, depending on the layer, so only the mean of many is a prediction. A state's shares are as the DFT code divides it among the atoms, and another division would give other shares.", "zero_of_the_shifts": "The blank only adds HfO₂ to HfO₂, which should shift nothing, yet its vacuum step lies 0.26 ± 0.05 V from that of the stack with no layer, for an unknown cause. So the zero of these shifts is unsure by about that much, and those from the blank were mostly more negative than the measured ones.", "threshold_shift_of_all_cells_V": {"mean": -0.488, "standard_error": 0.071, "cells": 126, "mean_from_the_stack_with_no_layer": -0.225}, "r2SCAN": {"vacuum_step_hafnia_less_silica_eV": -0.771, "slab_gap_eV": 4.248, "highest_filled_state_shares": {"O": 0.95, "Si": 0.0, "Hf": 0.02, "Ac": 0.02, "Zr": 0.01}, "lowest_empty_state_shares": {"O": 0.39, "Si": 0.0, "Hf": 0.51, "Ac": 0.0, "Zr": 0.09}, "threshold_shift_V": -0.814, "largest_force_left_eV_per_angstrom": 0.1, "dopants": {"Ac": {"effective_coordination_number": 6.3, "oxygen_bond_angstrom": 2.575, "share_of_its_oxygens_on_Si": 0.65, "share_of_its_oxygens_on_Hf": 0.52}, "Zr": {"effective_coordination_number": 5.15, "oxygen_bond_angstrom": 2.078, "share_of_its_oxygens_on_Si": 0.2, "share_of_its_oxygens_on_Hf": 0.7}}, "Si_O_Si_bridges": 39, "oxygens_on_one_Si": 19, "O_O_bonds": 0}, "structure_from_the_learned_potentials": {"cell_angstrom": [10.5, 10.5, 30.0], "elements": "O O Si O O O O Si O O O Si O O O Si O Si Si O O O O O O O Si O Si Si O O O Si O O Si O Si O Si O O O O Si O O Si O Si O O O O Si O O Si O O Si Si O O Si Si O Si Si O O O Hf O Hf O Hf Hf Hf Hf Hf O O O O O Hf O O O O O O O Hf O Hf O Hf O Hf O O Hf O Hf O Hf O O O Hf O O O O Hf O O O O O Hf O Hf Hf O O O Hf O Hf O O O O Hf O Hf O O O O Ac O Zr Zr O O O O O Zr O O Zr Ac Ac O Ac O O O O O", "tags": "0111011001111001111101001101100101010000011001100000110001111011000011011112221212222212111212112221222111221211112221221212112112111111222221211111111111111111111111", "positions_angstrom": [[8.967, 6.445, 8.517], [1.16, 5.46, 14.591], [0.407, 0.921, 13.795], [5.212, 6.596, 10.157], [9.405, 0.626, 8.403], [9.453, 4.967, 13.15], [9.171, 4.861, 10.584], [9.169, 3.607, 6.648], [5.308, 5.463, 5.689], [4.129, 0.887, 15.984], [5.793, 2.63, 15.018], [0.25, 5.995, 13.32], [3.281, 8.762, 13.173], [7.286, 8.563, 8.281], [1.901, 3.538, 7.93], [1.547, 1.838, 11.214], [8.354, 0.718, 10.804], [2.019, 4.315, 9.323], [9.58, 0.157, 9.908], [2.769, 9.469, 9.987], [4.008, 9.13, 7.77], [3.574, 4.767, 9.525], [6.119, 5.39, 8.122], [0.86, 5.498, 9.19], [5.026, 10.039, 11.671], [3.854, 3.443, 16.895], [3.455, 10.267, 8.765], [6.998, 5.408, 11.933], [4.896, 8.957, 12.854], [6.698, 5.622, 6.57], [3.082, 10.198, 5.608], [0.545, 0.686, 10.474], [2.336, 0.606, 7.941], [10.284, 8.292, 19.588], [7.866, 4.524, 6.223], [10.359, 10.088, 13.043], [9.377, 0.523, 6.776], [7.292, 7.122, 6.214], [1.704, 3.716, 6.327], [3.676, 7.601, 5.474], [1.979, 0.696, 6.346], [3.12, 1.387, 11.386], [5.806, 7.675, 12.444], [3.804, 6.419, 7.654], [4.608, 0.813, 9.288], [4.281, 2.513, 15.547], [5.922, 1.863, 11.283], [8.884, 2.026, 6.324], [8.414, 7.812, 9.191], [9.402, 3.874, 8.233], [4.685, 5.792, 8.845], [0.396, 0.261, 6.199], [1.539, 3.257, 10.453], [0.883, 2.009, 12.671], [2.661, 4.949, 5.764], [9.754, 5.168, 9.138], [0.123, 4.007, 5.966], [8.075, 3.034, 12.183], [7.427, 1.571, 11.868], [5.872, 1.458, 18.336], [7.686, 7.494, 10.607], [7.172, 8.71, 6.647], [8.418, 4.593, 11.97], [3.252, 3.243, 14.558], [8.358, 9.813, 6.278], [4.127, 9.036, 6.153], [3.829, 6.07, 6.071], [2.122, 2.226, 5.77], [6.395, 6.75, 11.249], [4.637, 0.932, 10.92], [5.762, 9.239, 5.981], [9.564, 8.958, 9.763], [9.337, 1.736, 18.675], [5.763, 10.374, 17.084], [1.857, 1.981, 18.669], [3.794, 9.41, 22.991], [0.293, 5.528, 24.471], [2.041, 1.573, 24.094], [5.639, 5.59, 20.271], [7.29, 4.166, 23.001], [3.586, 3.283, 18.935], [2.042, 6.825, 24.099], [9.032, 5.576, 22.52], [7.294, 7.973, 24.526], [9.03, 0.325, 22.508], [0.292, 7.971, 24.522], [3.809, 9.845, 20.954], [0.292, 4.162, 22.996], [7.373, 0.448, 16.009], [6.004, 6.661, 18.444], [7.301, 9.668, 20.849], [5.545, 8.295, 22.71], [3.882, 1.783, 20.256], [2.041, 5.575, 22.516], [7.189, 6.915, 20.675], [7.235, 8.333, 19.197], [7.29, 2.72, 24.524], [7.292, 9.411, 22.991], [9.038, 3.049, 22.708], [8.95, 5.701, 20.42], [9.041, 8.295, 22.707], [0.291, 9.41, 22.993], [7.286, 0.278, 24.466], [0.222, 4.439, 20.927], [7.717, 2.105, 15.126], [0.329, 9.502, 20.714], [9.038, 1.575, 24.094], [5.54, 3.049, 22.71], [2.215, 0.477, 20.32], [5.543, 5.577, 22.518], [0.338, 1.614, 20.752], [1.933, 8.766, 16.108], [0.271, 3.079, 19.382], [5.543, 9.534, 18.983], [3.793, 0.276, 24.464], [2.043, 3.046, 22.705], [0.292, 2.719, 24.517], [9.041, 0.555, 20.414], [5.539, 0.326, 22.506], [3.792, 7.97, 24.522], [2.421, 9.958, 18.623], [2.042, 8.296, 22.707], [7.278, 4.41, 20.774], [5.544, 6.824, 24.104], [1.717, 0.489, 14.693], [3.269, 9.691, 15.068], [5.54, 1.571, 24.094], [7.006, 8.728, 17.144], [3.778, 4.571, 20.776], [0.284, 0.278, 24.464], [5.54, 0.489, 20.366], [3.339, 7.024, 19.682], [2.005, 5.816, 20.469], [10.092, 7.382, 13.85], [0.754, 8.145, 18.296], [7.346, 1.683, 20.403], [7.289, 5.529, 24.482], [9.041, 6.826, 24.103], [3.789, 2.718, 24.524], [3.792, 4.162, 22.998], [2.039, 0.323, 22.511], [2.328, 6.256, 17.031], [3.792, 5.528, 24.473], [5.543, 4.06, 18.93], [1.325, 8.6, 11.604], [9.128, 4.351, 18.907], [7.384, 3.005, 18.718], [2.974, 5.08, 15.537], [4.6, 6.102, 15.289], [4.419, 8.735, 16.656], [0.258, 6.972, 20.563], [1.881, 4.453, 18.989], [5.389, 9.39, 14.33], [2.874, 8.076, 17.954], [9.025, 7.164, 18.94], [7.474, 0.858, 13.296], [6.027, 7.029, 16.415], [10.159, 6.803, 16.404], [0.352, 0.108, 17.019], [9.621, 9.01, 16.032], [8.261, 9.059, 14.201], [9.808, 1.511, 14.857], [7.841, 3.158, 16.788], [1.093, 6.303, 12.001], [9.113, 9.51, 19.043], [7.706, 6.763, 15.535]]}, "structure_after_r2SCAN": {"cell_angstrom": [10.5, 10.5, 30.0], "elements": "O O Si O O O O Si O O O Si O O O Si O Si Si O O O O O O O Si O Si Si O O O Si O O Si O Si O Si O O O O Si O O Si O Si O O O O Si O O Si O O Si Si O O Si Si O Si Si O O O Hf O Hf O Hf Hf Hf Hf Hf O O O O O Hf O O O O O O O Hf O Hf O Hf O Hf O O Hf O Hf O Hf O O O Hf O O O O Hf O O O O O Hf O Hf Hf O O O Hf O Hf O O O O Hf O Hf O O O O Ac O Zr Zr O O O O O Zr O O Zr Ac Ac O Ac O O O O O", "tags": "0111011001111001111101001101100101010000011001100000110001111011000011011112221212222212111212112221222111221211112221221212112112111111222221211111111111111111111111", "positions_angstrom": [[8.967, 6.445, 8.517], [1.14, 5.374, 14.545], [0.398, 0.868, 13.767], [5.202, 6.599, 10.152], [9.405, 0.626, 8.403], [9.44, 4.906, 13.13], [9.165, 4.874, 10.573], [9.169, 3.607, 6.648], [5.308, 5.463, 5.689], [4.149, 0.82, 15.956], [5.802, 2.608, 15.005], [0.256, 5.915, 13.259], [3.29, 8.73, 13.13], [7.286, 8.563, 8.281], [1.901, 3.538, 7.93], [1.542, 1.816, 11.215], [8.311, 0.667, 10.771], [2.013, 4.309, 9.333], [9.576, 0.148, 9.908], [2.785, 9.473, 9.986], [4.008, 9.13, 7.77], [3.572, 4.764, 9.515], [6.119, 5.39, 8.122], [0.86, 5.498, 9.19], [5.058, 10.022, 11.652], [3.876, 3.36, 16.885], [3.455, 10.267, 8.765], [6.985, 5.378, 11.912], [4.899, 8.94, 12.83], [6.698, 5.622, 6.57], [3.082, 10.198, 5.608], [0.534, 0.681, 10.463], [2.336, 0.606, 7.941], [10.318, 8.19, 19.54], [7.866, 4.524, 6.223], [10.336, 10.066, 12.98], [9.377, 0.523, 6.776], [7.292, 7.122, 6.214], [1.704, 3.716, 6.327], [3.676, 7.601, 5.474], [1.979, 0.696, 6.346], [3.116, 1.371, 11.391], [5.816, 7.656, 12.434], [3.804, 6.419, 7.654], [4.608, 0.813, 9.288], [4.297, 2.443, 15.536], [5.899, 1.864, 11.276], [8.884, 2.026, 6.324], [8.414, 7.812, 9.191], [9.402, 3.874, 8.233], [4.685, 5.792, 8.845], [0.396, 0.261, 6.199], [1.538, 3.234, 10.444], [0.878, 1.988, 12.671], [2.661, 4.949, 5.764], [9.754, 5.168, 9.138], [0.123, 4.007, 5.966], [8.081, 3.002, 12.08], [7.406, 1.548, 11.834], [5.889, 1.367, 18.318], [7.681, 7.474, 10.596], [7.172, 8.71, 6.647], [8.406, 4.564, 11.946], [3.241, 3.155, 14.556], [8.358, 9.813, 6.278], [4.127, 9.036, 6.153], [3.829, 6.07, 6.071], [2.122, 2.226, 5.77], [6.393, 6.728, 11.242], [4.628, 0.913, 10.919], [5.762, 9.239, 5.981], [9.562, 8.947, 9.753], [9.38, 1.627, 18.666], [5.77, 10.28, 17.056], [1.907, 1.864, 18.658], [3.852, 9.316, 22.963], [0.351, 5.434, 24.443], [2.099, 1.479, 24.066], [5.698, 5.48, 20.236], [7.348, 4.072, 22.973], [3.642, 3.171, 18.916], [2.101, 6.731, 24.071], [9.09, 5.482, 22.491], [7.352, 7.879, 24.497], [9.088, 0.231, 22.48], [0.35, 7.877, 24.493], [3.865, 9.739, 20.927], [0.35, 4.068, 22.968], [7.344, 0.379, 15.969], [6.037, 6.554, 18.422], [7.35, 9.558, 20.826], [5.603, 8.201, 22.682], [3.932, 1.677, 20.241], [2.099, 5.481, 22.487], [7.237, 6.81, 20.644], [7.265, 8.226, 19.158], [7.348, 2.626, 24.495], [7.35, 9.317, 22.963], [9.097, 2.955, 22.679], [9.005, 5.596, 20.382], [9.099, 8.201, 22.679], [0.349, 9.316, 22.964], [7.345, 0.184, 24.437], [0.276, 4.34, 20.905], [7.715, 2.035, 15.109], [0.368, 9.392, 20.679], [9.096, 1.481, 24.065], [5.598, 2.955, 22.681], [2.271, 0.36, 20.275], [5.602, 5.483, 22.489], [0.383, 1.507, 20.743], [1.939, 8.66, 16.04], [0.326, 2.963, 19.375], [5.596, 9.44, 18.963], [3.852, 0.182, 24.436], [2.102, 2.952, 22.676], [0.35, 2.625, 24.488], [9.083, 0.446, 20.385], [5.597, 0.232, 22.477], [3.851, 7.876, 24.493], [2.466, 9.841, 18.594], [2.1, 8.202, 22.679], [7.34, 4.305, 20.748], [5.602, 6.73, 24.076], [1.709, 0.414, 14.657], [3.265, 9.624, 15.031], [5.598, 1.477, 24.066], [7.012, 8.629, 17.104], [3.836, 4.49, 20.751], [0.342, 0.184, 24.436], [5.587, 0.39, 20.337], [3.328, 6.936, 19.608], [2.053, 5.709, 20.432], [10.12, 7.329, 13.747], [0.765, 8.068, 18.234], [7.392, 1.574, 20.383], [7.347, 5.435, 24.453], [9.099, 6.732, 24.075], [3.847, 2.624, 24.495], [3.85, 4.068, 22.97], [2.097, 0.229, 22.483], [2.268, 6.12, 17.004], [3.85, 5.434, 24.445], [5.597, 3.95, 18.916], [1.292, 8.522, 11.586], [9.189, 4.241, 18.889], [7.43, 2.895, 18.707], [2.949, 4.997, 15.49], [4.552, 6.057, 15.278], [4.42, 8.66, 16.627], [0.308, 6.873, 20.51], [1.936, 4.331, 18.982], [5.388, 9.363, 14.308], [2.848, 7.958, 17.871], [9.062, 7.064, 18.91], [7.456, 0.853, 13.27], [6.026, 6.941, 16.385], [10.174, 6.737, 16.324], [0.366, 0.032, 16.993], [9.601, 8.951, 15.988], [8.24, 9.014, 14.16], [9.8, 1.449, 14.837], [7.873, 3.064, 16.785], [1.123, 6.18, 11.95], [9.147, 9.406, 19.017], [7.662, 6.666, 15.458]]}, "run_times": ["melt and quench of 2 cells with the learned potential PET-MAD, 64 runs (166 atoms): 3,029 to 5,940 s each on 4 vCPUs (AMD EPYC, Intel Xeon).", "r²SCAN relaxation, 128 runs (166 atoms): 300 to 3,095 s each on 16 vCPUs (AMD EPYC, Intel Xeon).", "HSE06 single point, 4 runs (166 atoms): 790 to 1,558 s each on 16 vCPUs (AMD EPYC, Intel Xeon)."]}